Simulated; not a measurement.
{"formula": "Tl2MnSnSe4", "space_group": "I-42m", "property": "refractive index and optical absorption", "method": {"name": "r²SCAN+rVV10 by independent particles, moved to HSE06's gap, without excitons, local fields, phonons or spin–orbit coupling", "program": "dft", "known_error": "We have no test on magnets, and in our tests on 54 other crystals with direct gaps over 1.2 eV, it missed the refractive index measured below the gap by 3% on average."}, "notes": ["In a magnet one shift for all transitions is crude, and those within an ion's own shell, which colour many such crystals, are missing. Its magnetic order, with its orbitals, has less symmetry than the given structure, and so adds to any difference between polarisations. Domains, or warmth, would average that part out. If p, d or f levels of Tl form a band edge, spin–orbit coupling mixes them, which can brighten a weak or forbidden transition, though not one that parity forbids.", "The onsets share the error of HSE06's gap. In our tests on 44 magnetic insulators of 3d metals, HSE06 missed the measured gap, mostly an edge of absorption, by 0.7 eV on average, and was usually too wide.", "The remaining notes are on the crystal's structure and ground state.", "Without a U, the gap in r²SCAN+rVV10 of a compound with moments on an open d shell can be several times too narrow.", "With spin–orbit coupling a gap in r²SCAN+rVV10 is usually too narrow, so it needn't be nearer the real one than the gap without.", "r²SCAN+rVV10 can choose the wrong magnetic order, or give one to a crystal that really has none."], "caution": "Some of these results are doubtful; see the notes after them.", "values": {"refractive_index_at_long_wavelengths": 2.98, "electronic_permittivity": 8.86, "refractive_index_at_589_nm": 3.63, "refractive_index_at_589_nm_by_polarisation": {"across c": 3.55, "along c": 3.8}, "birefringence_at_long_wavelengths": 0.183, "birefringence_at_589_nm": 0.365, "abbe_number": null, "onset_of_direct_absorption_at_1_per_μm_eV": 1.85, "onset_above_band_gap_eV": 0.81, "onset_of_direct_absorption_at_10_per_μm_eV": 2.22, "direct_absorption_at_589_nm_per_μm": 5.8, "efficiency_of_an_ideal_solar_cell_0.5_μm_thick_by_direct_absorption_percent": 13.7}, "structure": {"cell": {"a": 8.057, "c": 6.711}, "sites": [["Tl", "4c", 0, 0.5, 0], ["Mn", "2a", 0, 0, 0], ["Sn", "2b", 0, 0, 0.5], ["Se", "8i", 0.1702, 0.1702, 0.253]], "relaxed_in": "r²SCAN+rVV10", "starting_structure": "a calculated one, made by putting other elements into a structure from the Materials Project or the Crystallography Open Database and relaxing it with the learned potential PET-OMat"}, "ground_state": {"method": "r²SCAN+rVV10", "program": "dft", "energy_above_hull_meV_per_atom": 0, "magnetic_order": "antiferromagnetic"}, "notes_on_the_results": {"notes": ["Every transition is moved up by 0.19 eV, which makes the least direct gap 1.04 eV, as in HSE06. That is also its band gap.", "The transition across r²SCAN+rVV10's least direct gap is forbidden or nearly so: its Kane energy 2|p|²/m is under 0.01 eV. The first transition at that point whose mean Kane energy is 1 eV or more lies 1.48 eV higher.", "Direct absorption that is under 1 per μm, but can still matter in a thick piece, begins at the least direct gap of 1.04 eV.", "The polarisations' onsets lie close together: their spread, from where one reaches 1 per μm to where all do, is 0.07 eV.", "Up to 8 eV, the mean ε₂, smoothed by 0.1 eV, has a peak of 12 at 4.7 eV.", "Light of 589 nm lies above the direct gap, so the index there is the real part of a complex one, which we haven't tested and which can change fast with the wavelength. The mean index rises by 0.1409 from 656 to 486 nm, for an Abbe number of 18.7, which doesn't count, since the crystal absorbs at or near those wavelengths.", "Sunlight (AM1.5G) offers 46.1 mA/cm² above the band gap of 1.04 eV, of which a film 500 nm thick on a mirror, with no reflection at its front, absorbs 20.5. With only the radiative loss of a perfect absorber with that gap, a film's efficiency would be 13.7%.", "The order of its spins splits polarisations that the given structure makes alike, so the spread of the onsets is unsure, and the birefringence may owe something to that order.", "Spin–orbit coupling, which is left out, narrows the band gap by an estimated 0.20 eV, and may move the onsets by as much. The absorption at 589 nm could then be much stronger.", "The remaining notes are on the crystal's structure and ground state.", "In its magnetic order, a distortion shifts atoms by up to 0.01 Å, which is averaged out in the structure that is given."]}, "run_times": {"this_property": ["HSE06 single point with band energies (16 atoms, 18 k-points, bands at 6 k-points, spin-polarised): 72 s on 16 vCPUs (AMD EPYC).", "PBEsol+U single point (16 atoms, 9 k-points, spin-polarised): 10 s on 4 vCPUs (AMD EPYC).", "HSE06 single point (16 atoms, 18 k-points, spin-polarised): 33 s on 16 vCPUs (AMD EPYC).", "r²SCAN+rVV10 single point with independent-particle optics (16 atoms, 108 k-points, 207 bands, k·p interpolation between the k-points, spin-polarised): 2.0 min on 16 vCPUs (AMD EPYC).", "r²SCAN+rVV10 single point with independent-particle optics (16 atoms, 108 k-points, 1 k-point for the optics, 35 empty bands, spin-polarised): 96 s on 16 vCPUs (AMD EPYC).", "Together these used 87 vCPU-minutes."]}}